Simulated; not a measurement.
{"formula": "HfRh", "space_group": "Pm-3m", "property": "phonon-limited electrical resistivity", "method": {"name": "An attempt at harmonic phonons and their coupling to the electrons by linear response in PBEsol, with spin–orbit coupling", "program": "dft", "known_error": "In our tests on 16 heavy metals it gave 0.6 to 1.3 times the measured resistivities, and typically 0.85 times."}, "notes": ["The second relaxation has no spin–orbit coupling.", "It's in PBEsol since we don't run r²SCAN's linear response with spin–orbit coupling.", "The remaining notes are on the crystal's structure and ground state.", "A real form can lie above another if it is made at high pressure or temperature. DFT can also misrank two forms, as r²SCAN puts rutile above anatase, and hcp Co above bcc."], "structure": {"cell": {"a": 3.254}, "sites": [["Hf", "1a", 0, 0, 0], ["Rh", "1b", 0.5, 0.5, 0.5]], "relaxed_in": "r²SCAN", "starting_structure": "a measured one from the Crystallography Open Database"}, "values": {"resistivity_300K_microohm_cm": null}, "ground_state": {"method": "r²SCAN", "program": "dft", "energy_above_hull_meV_per_atom": 71, "magnetic_order": "none"}, "notes_on_the_results": {"notes": ["No value is given. In PBEsol it has an imaginary harmonic phonon, of 1.9i meV at q = (0.12, 0.12, 0) in the reciprocal axes of the cell that is given, which is small enough to be an error of the meshes or the functional. In that phonon, Rh has 58% of the atoms' mean square displacement and Hf 42%. Of the mean square motion between Rh and its nearest neighbours (Hf), 3% is along the bonds and the rest across them. There were 5 runs, in which the phonons' mesh, the k-points and the Fermi surface's mesh stood for supercells of the following widths. At 14, 41 and 119 Å, some phonons came out imaginary between the calculated wavevectors. At 16, 48 and 136 Å, the same happened. At 18, 55 and 137 Å, the same happened. At 22, 45 and 134 Å, a calculated phonon was imaginary, at 1.9i meV. At 22, 67 and 134 Å, the same happened. For the linear response, the crystal was first relaxed again in PBEsol, where its volume is 2.0% smaller.", "The remaining notes are on the crystal's structure and ground state.", "The crystal lies 71 meV per atom above another structure of this formula, one built by analogy with a form of ZrRh, in space group Cmcm."]}, "run_times": {"this_property": ["PBEsol single point (2 atoms, 256 k-points): 3 s on 4 vCPUs (AMD EPYC).", "PBEsol relaxation, 2 runs (2 atoms): 7 s (6,912 k-points, 4 steps) and 9 s (2,916 k-points, 5 steps) on 4 vCPUs (AMD EPYC).", "PBEsol+SOC DFPT electron–phonon coupling with its ground state, Boltzmann resistivity and Eliashberg equations, completed despite an imaginary phonon, 5 runs (2 atoms): from 5.8 min (15×15×15 k-mesh, 5×5×5 q-mesh, 42×42×42 fine k- and q-mesh) to 18 min (6,912 k-points, 256-point q-mesh, 55,296-point fine k- and q-mesh) on 60 vCPUs, summing to 59 min.", "Together these used 59 vCPU-hours."]}}